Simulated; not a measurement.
{"formula": "ScGa", "space_group": "Cmcm", "property": "electric field gradients and quadrupole couplings", "method": {"name": "r²SCAN", "program": "dft", "known_error": "In our tests on 74 crystals, none a known magnet or with a U, 83 quadrupole couplings lay typically 10% from the measured ones, but small ones can be far off, and in four salts with nearly degenerate d orbitals Fe's Mössbauer splittings were mostly 1.6 to 3 times too large."}, "notes": ["The gradients are for atoms at rest. Vzz is the tensor's principal value of largest size. A coupling is the size of eQVzz/h, for the isotope's tabulated quadrupole moment Q (Stone, IAEA, INDC(NDS)-0833, 2021).", "The gradients are those of the magnetic state, whose order, uneven filling of the orbitals or slight distortion can give a site a gradient or an asymmetry that the structure's symmetry forbids. Where it makes a site's atoms differ, the largest is given. An NQR line leaves out the hyperfine field of that order, which would split it."], "caution": "Some of these results are doubtful; see the notes after them.", "structure": {"cell": {"a": 4.039, "b": 10.174, "c": 3.876}, "sites": [["Sc", "4c", 0, 0.1381, 0.25], ["Ga", "4c", 0, 0.4199, 0.25]], "relaxed_in": "r²SCAN", "starting_structure": "a measured one from the Crystallography Open Database"}, "values": {"sites": {"Sc": {"Vzz_1e21_V_per_m2": 0.82, "asymmetry": 0.42, "isotope": "45Sc", "quadrupole_coupling_size_MHz": 4.34, "highest_NQR_line_MHz": 0.912}, "Ga": {"Vzz_1e21_V_per_m2": 2.62, "asymmetry": 0.83, "Vzz_axis": "along c", "isotope": "69Ga", "quadrupole_coupling_size_MHz": 10.8, "highest_NQR_line_MHz": 6.0}}}, "ground_state": {"method": "r²SCAN", "program": "dft", "energy_above_hull_meV_per_atom": 0, "magnetic_order": "ferromagnetic", "kind_of_order_is_decided_in_this_method": false}, "notes_on_the_results": {"notes": ["By Löwdin's projections, Ga's p orbital along the axis of Vzz holds 0.79 electrons, and the two across it 0.97 each on average. These counts move charge from anions to cations, so they compare only between sites with like neighbours, and to about 0.03 electron. So small an imbalance says little about the gradient.", "At Sc, a coarser mesh of k-points may change the gradient by up to a quarter, or by 0.04 × 10²¹ V/m² where it is small.", "Where the asymmetry is near 1, Vzz's sign and axis say little.", "The remaining notes are on the crystal's structure and ground state.", "Learned potentials relaxed some other structures of this formula and put them higher, and DFT didn't calculate them, so one may still be lower.", "The magnetic order is undecided, since the lowest states are too close to rank with confidence. DFT often gives a metal weak moments that the real one lacks, so this one's may not be real."]}, "run_times": {"this_property": ["r²SCAN single point with electric field gradients, 2 runs (4 atoms, spin-polarised): 23 s (4,800 k-points) and 2.1 min (12,936 k-points) on 16 vCPUs.", "r²SCAN single point (4 atoms, 2,646 k-points, spin-polarised): 28 s on 16 vCPUs (AMD EPYC).", "Together these used 48 vCPU-minutes."]}}